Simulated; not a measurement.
{"formula": "Sr5Si3", "space_group": "I4/mcm", "property": "electron–phonon coupling and superconductivity", "method": {"name": "An attempt at harmonic phonons and their coupling to the electrons by linear response in r²SCAN, without spin–orbit coupling", "program": "dft", "known_error": "In our tests, several metals that have been made had an imaginary phonon in PBEsol, and of the 48 that didn't, three had one in r²SCAN."}, "structure": {"cell": {"a": 8.096, "c": 15.789}, "sites": [["Sr", "4c", 0, 0, 0], ["Sr", "16l", 0.181, 0.681, 0.1398], ["Si", "4a", 0, 0, 0.25], ["Si", "8h", 0.3926, 0.8926, 0]], "relaxed_in": "r²SCAN", "starting_structure": "a measured one from the Crystallography Open Database"}, "values": {"electron_phonon_coupling_lambda": null, "superconducting_temperature_K": null}, "ground_state": {"method": "r²SCAN", "program": "dft", "energy_above_hull_meV_per_atom": 2, "magnetic_order": "none"}, "notes_on_the_results": {"notes": ["No value is given. In r²SCAN it has an imaginary harmonic phonon, of 1.2i meV at q = (0, 0, 1) in the reciprocal axes of the cell that is given, which is small enough to be an error of the meshes or the functional. In that phonon, Sr has 89% of the atoms' mean square displacement and Si 11%. That displacement is 72% along c and 28% in the plane of a and b. Of the mean square motion between Sr and its nearest neighbours (Si), 2% is along the bonds and the rest across them. There were 2 runs, in which the phonons' mesh, the k-points and the Fermi surface's mesh stood for supercells of the following widths. At 11, 34 and 92 Å, a calculated phonon was imaginary, at 1.2i meV. At 11, 46 and 92 Å, the same happened."]}, "run_times": {"this_property": ["r²SCAN single point (16 atoms, 16 k-points): 8 s on 4 vCPUs (AMD EPYC).", "r²SCAN single point (16 atoms, 200 k-points): 11 s on 16 vCPUs (AMD EPYC).", "r²SCAN relaxation (16 atoms, 75 k-points, 2 steps): 7 s on 16 vCPUs (AMD EPYC).", "r²SCAN DFPT electron–phonon coupling with its ground state, Boltzmann resistivity and Eliashberg equations, completed despite an imaginary phonon, 2 runs (16 atoms, 4-point q-mesh, 2,048-point fine k- and q-mesh): 84 min (108 k-points) and 86 min (256 k-points) on 60 vCPUs (Intel Xeon).", "Together these used 170 vCPU-hours."]}}